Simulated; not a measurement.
{"formula": "Cu2GeTeS2", "space_group": "Imm2", "property": "electric field gradients and quadrupole couplings", "method": {"name": "r²SCAN", "program": "dft", "known_error": "In our tests on 74 crystals, 83 quadrupole couplings of various elements lay typically 10% from the measured ones, and within 25% four times in five, though small ones can be far off."}, "notes": ["The gradients are for atoms at rest. Vzz is the tensor's principal value of largest size. A coupling is the size of eQVzz/h, for the isotope's tabulated quadrupole moment Q (Stone, IAEA, INDC(NDS)-0833, 2021).", "Spin–orbit coupling is left out, which can move the gradients at and beside Te. In our tests it moved some heavy elements' by next to nothing, and Bi's in Bi₂Se₃ by over half.", "The remaining notes are on the crystal's structure and ground state.", "r²SCAN puts Cu's and Ag's filled d levels too high, so such a compound's gap is typically 0.6 to 1.1 eV too narrow, and can close."], "structure": {"cell": {"a": 3.933, "b": 11.466, "c": 5.55}, "sites": [["Cu", "4d", 0, 0.3153, 0], ["Ge", "2a", 0, 0, 0.0869], ["Te", "2b", 0, 0.5, 0.2739], ["S", "4d", 0, 0.1706, 0.2858]], "relaxed_in": "r²SCAN", "starting_structure": "a calculated one, made by putting other elements into a structure from the Materials Project or the Crystallography Open Database and relaxing it with the learned potential PET-OMat"}, "values": {"sites": {"Cu": {"Vzz_1e21_V_per_m2": 4.14, "asymmetry": 0.13, "Vzz_axis": "at 69° to its shortest bond (to S)", "isotope": "63Cu", "quadrupole_coupling_size_MHz": 22.0, "highest_NQR_line_MHz": 11.0}, "Ge": {"Vzz_1e21_V_per_m2": -4.33, "asymmetry": 0.41, "isotope": "73Ge", "quadrupole_coupling_size_MHz": 20.5, "highest_NQR_line_MHz": 3.37}, "Te": {"Vzz_1e21_V_per_m2": -48.9, "asymmetry": 0.27}, "S": {"Vzz_1e21_V_per_m2": 13.2, "asymmetry": 0.07, "isotope": "33S", "quadrupole_coupling_size_MHz": 22.1, "highest_NQR_line_MHz": 11.1}}}, "ground_state": {"method": "r²SCAN", "program": "dft", "energy_above_hull_meV_per_atom": 25, "magnetic_order": "none"}, "notes_on_the_results": {"notes": ["Among the atoms of Cu, Vzz lies along 2 different directions.", "By Löwdin's projections, Cu's d orbitals hold 9.79 electrons, and dxy + dx²−y² − (dxz + dyz)/2 − dz² is 0.00, with z along the axis of Vzz. These counts move charge from anions to cations, so they compare only between sites with like neighbours, and to about 0.03 electron. A positive imbalance makes Vzz more positive, but uneven p orbitals, which aren't counted, often outweigh it."]}, "run_times": {"this_property": ["r²SCAN single point with electric field gradients (6 atoms, 320 k-points): 11 s on 4 vCPUs (AMD EPYC).", "r²SCAN single point (6 atoms, 320 k-points): 15 s on 4 vCPUs (AMD EPYC).", "Together these used 1.7 vCPU-minutes."]}}